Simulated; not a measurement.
{"formula": "MnCo3", "space_group": "P-6m2", "property": "surface energy and work function", "of": {"face": "(1 0 -1 0)", "terminations": ["MnCo, with 2 Co at 0.74 Å beneath it as cut", "2 Co, with MnCo at 0.74 Å beneath it as cut"]}, "method": {"name": "r²SCAN on a slab", "program": "dft", "known_error": "In our r²SCAN tests on four faces of Fe and Ni, work functions were 0.25 to 1.0 eV too low, and Fe's mean surface energy matched measurement; other magnets' are untested."}, "notes": ["The slab was started in the crystal's magnetic order, and no other was tried at the face.", "The surface stress is rough: in our test on one face of a metal, it went from 0.8 to 1.9 N/m with the mesh and the thickness.", "The moments are sizes, for each element's outermost atoms, however deep those lie. Each is within a sphere whose radius is about 0.4 of its atom's shortest bond, so a change in that bond at the face changes the value by that alone.", "The cut breaks 38.5 Co–Co (2.44 to 2.56 Å), 9.6 Mn–Co (2.58 Å) and 9.6 Mn–Mn (2.56 Å) bonds per nm², for the two new faces together.", "The slab's two sides differ, so its energy and stress are their means, and any pair of numbers is in the order of the terminations.", "The slab is bare and stoichiometric. A learned potential (PET-OMat) chose its cut and starting positions, from which r²SCAN relaxed it, with its middle held. A reconstruction may have been missed, and no other thickness was tried.", "The remaining notes are on the crystal's structure and ground state.", "r²SCAN puts the magnetic metals Cr, Fe and Co too low in energy beside many of their compounds, so one that has been made can seem unstable, most of all where that element is among its competing phases.", "r²SCAN can give a metal moments that are too large, or that the real one lacks, and can choose the wrong order."], "caution": "The crystal's structure or ground state is in some doubt; see the notes after the results.", "structure": {"cell": {"a": 2.564, "c": 8.103}, "sites": [["Mn", "1a", 0, 0, 0], ["Co", "1b", 0, 0, 0.5], ["Co", "2h", "1/3", "2/3", 0.2607]], "relaxed_in": "r²SCAN", "starting_structure": "a calculated one from the Alexandria database", "slab": {"atoms": 20, "thickness_A": 11.1, "surface_cell": {"a": 2.56, "b": 8.1, "gamma": 90.0}}}, "values": {"mean_surface_energy_J_per_m2": 1.78, "work_function_eV": [4.28, 4.79], "mean_tensile_surface_stress_averaged_over_directions_N_per_m": -1.5, "outer_atoms_move_out_from_slab_middle_A": [{"Mn": 0.32, "Co": -0.36}, {"Co": -0.4}], "moment_within_spheres_of_topmost_atoms_μB": [{"Mn": 3.91, "Co": 2.06}, {"Mn": 3.66, "Co": 1.99}], "their_moment_within_spheres_in_the_crystal_μB": [{"Mn": 3.44, "Co": 1.9}, {"Mn": 3.44, "Co": 1.94}]}, "ground_state": {"method": "r²SCAN", "program": "dft", "energy_above_hull_meV_per_atom": 247, "magnetic_order": "ferromagnetic"}, "notes_on_the_results": {"notes": ["The remaining notes are on the crystal's structure and ground state.", "Another structure of this formula, one from the Materials Project in space group Pm-3m, lies 105 meV per atom below the crystal."]}, "run_times": {"this_property": ["The learned potential PET-OMat, first guess at the structure, which DFT may not use (4 atoms): 9 s on 4 vCPUs (AMD EPYC).", "The learned potential PET-OMat, screening and relaxations of candidate slabs, 3 runs (at most 96 atoms): from 27 s (1 face) to 2.1 min (14 faces) on 16 vCPUs, summing to 3.0 min.", "r²SCAN relaxation in a fixed cell, 4 runs (spin-polarised, cell with vacuum): from 11 s (8 atoms, 225 k-points, 4 steps) to 6.5 min (20 atoms, 75 k-points, 6 steps) on 16 vCPUs, summing to 13 min.", "r²SCAN single point, 4 runs (spin-polarised): from 22 s (4 atoms, 3,872 k-points) to 2.9 min (4 atoms, 4,774 k-points) on 4 vCPUs (AMD EPYC), summing to 5.3 min.", "r²SCAN single point, 3 runs (20 atoms, 154 k-points, spin-polarised, cell with vacuum): 1.8 to 5.1 min each on 16 vCPUs, summing to 9.0 min.", "Together these used 7.1 vCPU-hours.", "These runs were for 4 cuts of its faces together."]}}